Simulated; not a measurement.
{"formula": "U2Pd2Sn", "space_group": "P4/mbm", "property": "orbital make-up of the electronic states", "method": {"name": "r²SCAN, with Löwdin's projections of the states", "program": "our DFT code", "known_error": "In our tests on 61 crystals, our DFT code and VASP agreed within 0.05 eV on a centre and 1 point on a share nine times in ten, but another choice of orbitals often changes a share by 10 to 60% of itself, and typically moves a centre by 0.1 eV, or by 0.3 for an early metal's d and 0.7 for a metal's p."}, "notes": ["Our DFT code projects the states on free atoms' orbitals, made orthogonal by Löwdin's method, and our own script averages over energy, so counts and shares are approximate.", "A shell's centre is the mean energy of the middle 80% of its filled states, over all its element's atoms, and its marks are the means around their 10% and 90% points. Its count includes its share of the bonds, so a formally empty shell has one too.", "Energies are from the Fermi level, and states are counted down to −12 eV, or −17 for U 6d, Sn 5s and Sn 5p. A shell may have gaps between its marks, so its centre is a mean and needn't be a level. Weight in a distant band can pull a mark far out, and the centre too.", "In reality the 5f states of U are much changed by spin–orbit coupling and by correlation, which are left out, so their figures are only a rough guide.", "Densities of states are of both spins, and are converged to about 5%, except beside narrow peaks and in dips. Those at the Fermi level are averaged over about 0.1 eV, so beside a steep edge they take in its tail.", "The rest of the states lies in shells that aren't named, such as most elements' outer s, or in no orbital, as between the atoms. Most metals' empty p shells aren't projected on, so their neighbours' counts and shares take in part of that weight.", "The d shell of U is wide enough to take in part of the neighbours' states, so its weight in the filled states and at the Fermi level can be too high.", "These states are calculated without spin–orbit coupling, which would split Sn 5p.", "The remaining notes are on the crystal's structure and ground state.", "A partly filled 5f shell has several states in r²SCAN, and a calculation can end in one that is up to 0.1 eV per atom above the lowest, with another gap and another ranking of the magnetic orders. In our tests, r²SCAN's volumes for metals with moments on uranium ran from 4% too small to 7% too large.", "DFT can miss strong correlation in the 5f bands of uranium, so the real states at the Fermi level may be quite different.", "r²SCAN can give a metal moments that are too large, or that the real one lacks, and can choose the wrong order."], "caution": "The crystal's structure or ground state is in some doubt; see the notes after the results.", "structure": {"cell": {"a": 7.769, "c": 3.777}, "sites": [["U", "4g", 0.1781, 0.6781, 0], ["Pd", "4h", 0.3743, 0.8743, 0.5], ["Sn", "2b", 0, 0, 0.5]], "relaxed_in": "r²SCAN", "starting_structure": "a calculated one from the Materials Project"}, "values": {"filled_shells": {"U 6d": {"electrons_per_atom": 2.5, "centre_eV": -2.7, "lower_mark_eV": -5.7, "upper_mark_eV": -0.4}, "U 5f": {"electrons_per_atom": 3.0, "centre_eV": -0.53, "lower_mark_eV": -2.3, "upper_mark_eV": -0.2}, "Pd 4d": {"electrons_per_atom": 9.1, "centre_eV": -3.81, "lower_mark_eV": -4.7, "upper_mark_eV": -2.6}, "Sn 5s": {"electrons_per_atom": 1.3, "centre_eV": -7.4, "lower_mark_eV": -8.4, "upper_mark_eV": -2.8}, "Sn 5p": {"electrons_per_atom": 2.6, "centre_eV": -2.51, "lower_mark_eV": -4.6, "upper_mark_eV": -0.6}}, "states_at_the_fermi_level_per_eV_per_atom": 1.0, "mean_states_per_eV_per_atom_in_ranges_from_the_fermi_level": {"−1.5 to 0 eV": 1.18, "−0.3 to 0 eV": 1.48, "0 to 0.3 eV": 0.72, "0 to 1.5 eV": 1.27}, "shares_at_the_fermi_level_percent": {"U 5f": 57, "U 6d": 24, "Sn 5p": 7, "Pd 4d": 6, "the rest": 6}, "states_at_the_fermi_level_per_eV_per_atom_of_its_element": {"U 6d": 0.6, "U 5f": 1.43, "Pd 4d": 0.15, "Sn 5s": 0.018, "Sn 5p": 0.34}}, "ground_state": {"method": "r²SCAN", "program": "our DFT code", "energy_above_hull_meV_per_atom": 27, "magnetic_order": "antiferromagnetic"}, "notes_on_the_results": {"notes": ["Within 1.5 eV of the Fermi level the density of states, per eV and atom and averaged over about 0.1 eV, is highest (2.67) at +1.25 eV. Within 1.5 eV of the Fermi level it is lowest (0.45) at the lower end of that range.", "The remaining notes are on the crystal's structure and ground state.", "The ground state's moments on uranium are the spins alone, without the orbital moments that spin–orbit coupling brings. The real moments on uranium, and their order, may be quite different, and in many such metals they vanish.", "In its magnetic order, a distortion shifts atoms by up to 0.01 Å, which is averaged out in the structure that is given."]}, "run_times": {"this_property": ["Our DFT code, r²SCAN single point with density of states (20 atoms, 6×6×6 k-mesh, 11×11×11 k-mesh for the density of states, spin-polarised): 9.4 min on 16 vCPUs (AMD EPYC)."]}}